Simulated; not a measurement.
{"formula": "SrTbAuTe3", "space_group": "Cmcm", "property": "orbital make-up of the electronic states", "method": {"name": "r²SCAN+rVV10, with Löwdin's projections of the states", "program": "our DFT code", "known_error": "In our tests on 61 crystals, our DFT code and VASP agreed within 0.05 eV on a centre and 1 point on a share nine times in ten, but another choice of orbitals often changes a share by 10 to 60% of itself, and typically moves a centre by 0.1 eV, or by 0.3 for an early metal's d and 0.7 for a metal's p."}, "notes": ["Our DFT code projects the states on free atoms' orbitals, made orthogonal by Löwdin's method, and our own script averages over energy, so counts and shares are approximate.", "A shell's centre is the mean energy of the middle 80% of its filled states, over all its element's atoms, and its marks are the means around their 10% and 90% points. Its count includes its share of the bonds, so a formally empty shell has one too.", "Energies are from the valence-band top, and states are counted down to −12 eV, or −17 for Tb 5d, Te 5s and Te 5p. A shell may have gaps between its marks, so its centre is a mean and needn't be a level. Weight in a distant band can pull a mark far out, and the centre too.", "The shares of the highest filled and the lowest empty state are means over any states that are degenerate with them. Those within 0.3 eV can differ, since a flatter band nearby can outweigh that state.", "The rest of the states lies in shells that aren't named, such as most elements' outer s, or in no orbital, as between the atoms. Most metals' empty p shells aren't projected on, so their neighbours' counts and shares take in part of that weight.", "The empty d shell of Sr is projected on for the shares, and not for the counts.", "The d shells of Sr and Tb are wide enough to take in part of the neighbours' states, so their weight in the filled states can be too high.", "These states are calculated without spin–orbit coupling, which would split Au 5d and Te 5p.", "The remaining notes are on the crystal's structure and ground state.", "Tb is calculated as trivalent, with its 4f electrons held in the core, so their moment and levels are left out. Its PAW file is pslibrary's, regenerated with an added f projector that was set by agreement with VASP.", "Without spin–orbit coupling, a narrow gap in r²SCAN+rVV10 of a compound of Sb, Te, Hg or Tl can be too wide as well as too narrow.", "With spin–orbit coupling a gap in r²SCAN+rVV10 is usually too narrow, so it needn't be nearer the real one than the gap without.", "The ground state's values with spin–orbit coupling are our DFT code's without it, plus the changes that VASP finds in r²SCAN, since our DFT code can't add it with our PAW files that hold 4f electrons in the core."], "caution": "The crystal's structure or ground state is in some doubt; see the notes after the results.", "structure": {"cell": {"a": 4.355, "b": 14.645, "c": 11.342}, "sites": [["Sr", "4c", 0, 0.2363, 0.25], ["Tb", "4a", 0, 0, 0], ["Au", "4c", 0, 0.5327, 0.25], ["Te", "4c", 0, 0.9117, 0.25], ["Te", "8f", 0, 0.3555, 0.5552]], "relaxed_in": "r²SCAN+rVV10", "starting_structure": "a calculated one from the Alexandria database"}, "values": {"filled_shells": {"Tb 5d": {"electrons_per_atom": 2.0, "centre_eV": null, "lower_mark_eV": null, "upper_mark_eV": -1.3}, "Au 5d": {"electrons_per_atom": 9.8, "centre_eV": -4.43, "lower_mark_eV": -5.2, "upper_mark_eV": -2.1}, "Te 5s": {"electrons_per_atom": 1.8, "centre_eV": -11.35, "lower_mark_eV": -11.8, "upper_mark_eV": -8.8}, "Te 5p": {"electrons_per_atom": 4.8, "centre_eV": -2.78, "lower_mark_eV": -5.1, "upper_mark_eV": -1.1}}, "shares_within_0.3_eV_of_the_valence_band_top_percent": {"Te 5p": 79, "Au 5d": 13, "Sr 4d": 3, "Tb 5d": 3, "the rest": 2}, "shares_within_0.3_eV_of_the_conduction_band_bottom_percent": {"Tb 5d": 63, "Sr 4d": 19, "Te 5p": 7, "Au 5d": 2, "Te 5s": 1, "the rest": 8}, "shares_of_the_highest_filled_state_percent": {"Te 5p": 84, "Au 5d": 13, "Sr 4d": 2, "the rest": 1}, "shares_of_the_lowest_empty_state_percent": {"Tb 5d": 62, "Sr 4d": 21, "Te 5p": 5, "Au 5d": 4, "Te 5s": 1, "the rest": 8}}, "ground_state": {"method": "r²SCAN+rVV10", "program": "our DFT code", "energy_above_hull_meV_per_atom": 10, "magnetic_order_without_4f_moments": "none"}, "notes_on_the_results": {"notes": ["Part of Tb 5d lies far down, among the s bands, which pull its lower mark down to −9.5 eV, and can pull its centre too, which comes out at −3.27 eV, so neither is given as a value.", "The remaining notes are on the crystal's structure and ground state.", "The ground state's band edges weren't searched for again with spin–orbit coupling, so its gap with that may be too wide."]}, "run_times": {"this_property": ["Our DFT code, r²SCAN+rVV10 single point with density of states, 2 runs (12 atoms, 147 k-points, 845-point k-mesh for the density of states): 57 to 59 s each on 16 vCPUs (Intel Xeon).", "Of these, the runs added for the analysis of the shells (methods run: r²SCAN+rVV10) used 15 vCPU-minutes.", "Of these, the runs added for the analysis of the band edges (methods run: r²SCAN+rVV10) used 16 vCPU-minutes.", "A calculation may also rest on runs that weren't added for it."]}}